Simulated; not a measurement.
{"formula": "Ti4InSnN2", "space_group": "P-6m2", "property": "relaxed structure and formation energy", "method": {"name": "r²SCAN", "program": "dft", "known_error": "On compounds other than oxides and halides in our tests, it missed measured formation enthalpies by 0.06 eV per atom and volumes by 1.6% on average. Its competing phases and elements may have used any of our builds. Put on one zero, their energies agreed within 0.13 meV per atom in nine of ten, but about one magnetic run in fifty ended in another state."}, "notes": ["A learned potential took the relaxation's first steps, and DFT finished it. No distortion of lower symmetry was looked for, except any that an order of spins or orbitals brings, so the crystal may be unstable against one.", "The values with spin–orbit coupling rest on a further run, with no atom moved. All the others leave it out.", "The hull is built from a list of measured and predicted phases of these elements, in the same method. Most of those were relaxed by a learned potential and then loosely by DFT, which in a few left the potential's cell as it was.", "In our tests the cohesive energies of 22 transition metals missed by 0.4 eV per atom on average, and a compound carries its elements' errors in proportion.", "The states at the Fermi level are averaged over about 0.1 eV.", "A label such as Ti1 counts that element's sites, in the structure's order.", "Our list of phases has no other structure of this formula, so none was compared."], "values": {"formation_energy_eV_per_atom": -1.182, "energy_above_hull_meV_per_atom": 9, "cohesive_energy_eV_per_atom": 5.43, "band_gap_eV": 0.0, "states_at_fermi_level_per_eV_per_atom": 0.58, "unenhanced_sommerfeld_coefficient_mJ_per_K2_per_mol_of_atoms": 1.36, "density_g_per_cm3": 6.58, "volume_Å3_per_atom": 14.3, "magnetic_order": "none", "formation_energy_with_spin_orbit_eV_per_atom": -1.183, "band_gap_with_spin_orbit_eV": 0.0, "states_at_fermi_level_with_spin_orbit_per_eV_per_atom": 0.58, "dimensions_of_bonding": 3, "is_polar": false, "nearest_neighbours_Å": {"Ti–N": 2.09, "Ti–Sn": 2.92, "Ti–In": 2.98}, "neighbours": {"Ti1": "3 N at 2.12 Å, 9 Ti (3 at 2.86 and 6 at 3.08 Å) and 3 Sn at 2.92 Å", "Ti2": "3 N at 2.09 Å, 9 Ti (3 at 2.86 and 6 at 3.08 Å) and 3 In at 2.98 Å", "In": "6 Ti at 2.98 Å and 6 In at 3.08 Å [anticuboctahedron]", "Sn": "6 Ti at 2.92 Å and 6 Sn at 3.08 Å [anticuboctahedron]", "N": "6 Ti (3 at 2.09 and 3 at 2.12 Å) [NTi₆ octahedron, angles 86 to 95°]"}, "lowest_mixture_of_other_formulas": [{"formula": "InTi4N3", "space_group": "P6_3/mmc", "share_of_atoms": 0.375, "formation_energy_eV_per_atom": -1.591, "structure_is_by_analogy": true}, {"formula": "Ti2InN", "space_group": "P6_3/mmc", "share_of_atoms": 0.312, "formation_energy_eV_per_atom": -1.21, "structure_is_from": "the Materials Project"}, {"formula": "Ti2Sn3", "space_group": "Cmce", "share_of_atoms": 0.156, "formation_energy_eV_per_atom": -0.303, "structure_is_from": "the Materials Project"}, {"formula": "Ti3SnN", "space_group": "Cmcm", "share_of_atoms": 0.156, "formation_energy_eV_per_atom": -1.076, "structure_is_from": "OQMD"}], "energy_above_that_mixture_meV_per_atom": 9}, "structure": {"cell": {"a": 3.085, "c": 13.88}, "sites": [["Ti", "2g", 0, 0, 0.3335], ["Ti", "2h", "1/3", "2/3", 0.1722], ["In", "1a", 0, 0, 0], ["Sn", "1d", "1/3", "2/3", 0.5], ["N", "2i", "2/3", "1/3", 0.251]], "relaxed_in": "r²SCAN", "before_relaxation": {"source": "a calculated one from the Open Quantum Materials Database", "space_group": "P-6m2", "cell": {"a": 3.1, "c": 13.834}, "sites": [["Ti", "2g", 0, 0, 0.3326], ["Ti", "2h", "1/3", "2/3", 0.1721], ["In", "1a", 0, 0, 0], ["Sn", "1d", "1/3", "2/3", 0.5], ["N", "2i", "2/3", "1/3", 0.2506]]}}, "notes_on_the_results": {"notes": ["Through its 3 N, each Ti shares edges with 3 Ti, and corners with 9 Ti (Ti–N–Ti 94 to 179°). That count leaves out In and Sn.", "The formation energy is relative to ω-Ti (lower in r²SCAN than its usual form), tetragonal In, grey Sn and N₂ molecules.", "No lower state came from starting with parallel or opposed spins."]}, "run_times": {"relaxation_and_ground_state": ["The learned potential PET-MAD, first guess at the structure, which DFT may not use (8 atoms): 16 s on 4 vCPUs (AMD EPYC).", "r²SCAN single point, 10 runs (8 atoms): from 9 s (432 k-points, light settings) to 24 s (1,024 k-points) on 4 vCPUs (AMD EPYC), summing to 2.8 min.", "r²SCAN single point, 2 runs (16 atoms, spin-polarised, light settings): 14 s (216 k-points) and 16 s (288 k-points) on 16 vCPUs (AMD EPYC).", "r²SCAN relaxation (8 atoms, 432 k-points, 8 steps): 25 s on 4 vCPUs (AMD EPYC).", "r²SCAN relaxation (8 atoms, 1,024 k-points, 5 steps): 12 s on 16 vCPUs (AMD EPYC).", "r²SCAN single point with band energies (8 atoms, 507 k-points, bands at 164 k-points): 30 s on 4 vCPUs (AMD EPYC).", "r²SCAN single point with density of states (8 atoms, 300 k-points, 2,400-point k-mesh for the density of states): 21 s on 4 vCPUs (AMD EPYC).", "r²SCAN+SOC single point with density of states (8 atoms, 300 k-points, 2,400-point k-mesh for the density of states): 22 s on 16 vCPUs (AMD EPYC).", "Together these used 34 vCPU-minutes."]}}